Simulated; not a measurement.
{"material": "amorphous SiO₂/largely crystalline HfO₂ with an oxide layer of 50% B and 50% Ca", "family": "dipole layers between amorphous silica and largely crystalline hafnia", "design": {"dopant": "Ca", "codopant": "B", "share": 50}, "added_cations_1e14_per_cm2": {"B": 3.63, "Ca": 3.63}, "method": "Learned potentials made this structure. NEP89 quenched the two films, and PET-MAD relaxed them, and then, with every mass set to 25 u, melted the middle of the stack at 5000 K, held it at 3200 K for 4.5 ps, cooled it to 1400 K in 9 ps and then to 100 K, and relaxed it. r²SCAN at 500 eV (PAW, Γ point, dipole correction) then relaxed it for up to 12 steps, towards 0.12 eV/Å. Atoms tagged 0 stayed where the potentials put them, and those tagged 2 moved as one body. The undoped stacks' and crystalline oxides' values were calculated beforehand in the DFT code, with the same PAW files. A threshold shift is the vacuum step of a blank, which is the same stack with a layer of HfO₂, less this stack's.", "check_against_measurements": "This method missed its check: for six elements, differences between mean shifts were 0.32 V off, where 0.25 was allowed and predicting no change gives 0.44. That supports a large change's direction, and not its size. The other quantities are unchecked. No measured shift was compared for B. No measured shift was compared for Ca.", "limits": "There is no silicon channel, gate metal or fixed charge, and the layer was put at the interface by hand. The potentials have no explicit long-range electrostatics. PET-MAD's energies favour large dipoles more than r²SCAN's do, so it probably exaggerates differences between layers. The slab's free faces can set its gap. The melt's height is fixed by an assumed volume for each oxide, which the added thickness mostly repeats.", "note": "This is one small glass. Its step scatters from glass to glass by 0.6 to 1.2 V, depending on the layer, so only the mean of many is a prediction. A state's shares are as the DFT code divides it among the atoms, and another division would give other shares.", "zero_of_the_shifts": "The blank only adds HfO₂ to HfO₂, which should shift nothing, yet its vacuum step lies 0.26 ± 0.05 V from that of the stack with no layer, for an unknown cause. So the zero of these shifts is unsure by about that much, and those from the blank were mostly more negative than the measured ones.", "threshold_shift_of_all_cells_V": {"mean": -0.657, "standard_error": 0.076, "cells": 128, "mean_from_the_stack_with_no_layer": -0.392}, "r2SCAN": {"vacuum_step_hafnia_less_silica_eV": -0.08, "slab_gap_eV": 3.424, "highest_filled_state_shares": {"O": 0.94, "Si": 0.0, "Hf": 0.01, "B": 0.03, "Ca": 0.02}, "lowest_empty_state_shares": {"O": 0.61, "Si": 0.35, "Hf": 0.0, "B": 0.0, "Ca": 0.03}, "threshold_shift_V": -1.538, "largest_force_left_eV_per_angstrom": 0.07, "dopants": {"B": {"effective_coordination_number": 2.85, "oxygen_bond_angstrom": 1.365, "share_of_its_oxygens_on_Si": 0.33, "share_of_its_oxygens_on_Hf": 0.42}, "Ca": {"effective_coordination_number": 4.42, "oxygen_bond_angstrom": 2.348, "share_of_its_oxygens_on_Si": 0.56, "share_of_its_oxygens_on_Hf": 0.33}}, "Si_O_Si_bridges": 41, "oxygens_on_one_Si": 14, "O_O_bonds": 0}, "structure_from_the_learned_potentials": {"cell_angstrom": [10.5, 10.5, 29.0], "elements": "O O O O O O Si Si O Si Si O Si Si O O O Si O O O O O Si O Si O O O O O O Si O O Si Si Si O Si O O O O Si O O O Si O O Si Si Si O Si O O O Si O Si O O O Si O O O Si O O O Hf O Hf O O Hf O O O O O Hf Hf O O O O O O Hf O Hf O O O O Hf O O O O O O Hf Hf Hf Hf O O Hf O O O Hf Hf O O O Hf O O O Hf Hf Hf O Hf O O O Hf Hf O O Hf O O O O O Hf B B O O Ca Ca B Ca O O Ca B O O O O O O", "tags": "010010110101110000001111100001100101110110010101000011100010001111111111211221122212122212112112111122211112121122222122212122222121121112112111111111111111111111", "positions_angstrom": [[6.141, 8.973, 7.546], [7.852, 3.149, 11.036], [9.391, 1.949, 9.306], [10.166, 5.298, 6.5], [1.032, 7.643, 9.99], [6.963, 2.756, 8.658], [8.316, 3.22, 9.506], [0.325, 10.288, 14.798], [1.742, 6.793, 5.728], [4.202, 8.744, 10.726], [8.683, 5.002, 7.106], [8.801, 0.127, 11.348], [3.348, 3.902, 18.991], [2.775, 8.483, 14.939], [5.403, 3.307, 6.701], [3.148, 7.397, 7.905], [1.824, 9.548, 8.229], [3.17, 6.574, 6.5], [3.683, 3.306, 8.678], [4.172, 9.455, 9.295], [5.269, 9.524, 11.706], [6.807, 9.083, 16.487], [6.828, 6.139, 10.813], [3.583, 3.44, 10.294], [4.534, 7.192, 10.456], [0.199, 6.823, 6.25], [8.494, 9.266, 6.822], [4.538, 7.1, 5.772], [6.724, 8.22, 5.251], [4.136, 2.032, 10.96], [2.638, 2.185, 15.882], [7.877, 6.436, 6.885], [0.592, 8.653, 8.816], [2.123, 3.745, 10.884], [10.077, 9.801, 9.299], [9.069, 0.429, 9.746], [1.541, 7.938, 11.494], [5.556, 8.944, 13.251], [7.638, 0.006, 9.06], [7.313, 6.815, 12.222], [4.215, 8.768, 14.147], [3.407, 5.007, 6.752], [8.854, 4.558, 8.679], [2.109, 6.634, 12.206], [5.357, 8.448, 6.189], [2.965, 2.532, 19.807], [4.016, 9.436, 6.531], [1.468, 4.553, 13.441], [8.147, 7.855, 6.04], [7.968, 3.675, 6.42], [6.979, 1.038, 6.713], [7.304, 10.127, 7.534], [1.56, 3.288, 12.384], [5.357, 5.828, 10.16], [6.735, 9.859, 13.831], [4.506, 4.257, 7.667], [0.11, 7.644, 7.652], [5.345, 5.358, 8.581], [6.02, 7.409, 12.994], [3.329, 9.028, 7.979], [9.567, 7.525, 5.272], [6.842, 2.643, 7.048], [5.329, 5.691, 17.836], [7.472, 6.633, 15.268], [2.782, 8.98, 11.439], [9.313, 9.343, 12.269], [4.62, 4.571, 10.859], [9.463, 10.019, 13.776], [8.068, 5.683, 13.114], [2.54, 5.801, 13.591], [0.294, 8.776, 12.096], [0.17, 2.584, 12.271], [10.262, 3.59, 23.748], [3.133, 9.192, 18.439], [8.354, 0.248, 17.945], [10.26, 10.28, 22.222], [5.01, 9.162, 21.935], [6.716, 5.238, 20.069], [5.028, 6.688, 19.583], [5.009, 6.44, 21.736], [5.011, 3.91, 21.926], [6.758, 3.591, 23.745], [0.288, 6.061, 17.442], [8.51, 9.165, 21.929], [4.957, 1.453, 19.613], [6.76, 5.029, 22.216], [10.262, 6.396, 23.687], [10.258, 1.147, 23.699], [9.961, 9.698, 16.074], [1.509, 9.16, 21.93], [8.753, 8.225, 18.58], [1.144, 8.246, 18.545], [1.509, 7.688, 23.319], [3.251, 10.489, 20.088], [9.779, 4.523, 16.874], [8.511, 3.915, 21.933], [0.574, 1.332, 14.939], [3.114, 8.707, 16.466], [8.214, 5.374, 17.996], [6.724, 9.318, 18.534], [5.018, 1.189, 21.738], [8.51, 6.443, 21.733], [3.257, 8.836, 23.749], [6.781, 0.115, 20.125], [3.132, 7.468, 19.552], [1.482, 0.227, 18.06], [6.587, 4.143, 18.191], [1.51, 2.441, 23.324], [8.394, 6.531, 19.62], [5.009, 7.689, 23.322], [7.789, 1.681, 15.312], [4.68, 3.21, 18.363], [10.262, 5.027, 22.216], [3.26, 6.394, 23.691], [1.514, 6.438, 21.733], [10.258, 8.838, 23.746], [3.26, 10.274, 22.221], [10.215, 9.531, 18.162], [6.759, 6.397, 23.69], [6.76, 8.838, 23.748], [8.511, 1.195, 21.738], [1.304, 1.387, 19.658], [1.512, 3.908, 21.929], [8.252, 2.921, 17.352], [3.261, 3.588, 23.746], [3.261, 5.026, 22.216], [8.509, 7.693, 23.318], [5.012, 2.443, 23.32], [3.262, 1.146, 23.69], [8.488, 1.508, 19.544], [1.506, 1.188, 21.741], [6.734, 7.791, 19.93], [1.625, 9.472, 14.372], [6.76, 10.281, 22.223], [7.936, 10.207, 15.451], [10.168, 10.484, 20.031], [10.208, 2.526, 19.424], [8.51, 2.442, 23.325], [5.048, 0.202, 18.162], [10.235, 5.644, 20.075], [6.764, 1.148, 23.698], [2.203, 4.588, 18.145], [6.781, 2.573, 19.549], [1.402, 6.256, 19.084], [4.034, 2.05, 12.395], [1.334, 2.222, 15.801], [5.008, 8.241, 18.217], [8.301, 8.112, 12.009], [4.305, 3.18, 14.947], [8.908, 3.378, 13.116], [7.452, 2.634, 16.241], [6.366, 1.278, 11.296], [6.322, 3.388, 16.175], [2.835, 2.378, 12.959], [5.491, 7.163, 16.099], [8.142, 5.766, 14.573], [2.24, 6.973, 14.711], [0.493, 3.098, 16.432], [3.97, 5.216, 13.94], [3.595, 5.064, 20.108], [8.992, 4.762, 15.032], [5.147, 1.853, 13.092]]}, "structure_after_r2SCAN": {"cell_angstrom": [10.5, 10.5, 29.0], "elements": "O O O O O O Si Si O Si Si O Si Si O O O Si O O O O O Si O Si O O O O O O Si O O Si Si Si O Si O O O O Si O O O Si O O Si Si Si O Si O O O Si O Si O O O Si O O O Si O O O Hf O Hf O O Hf O O O O O Hf Hf O O O O O O Hf O Hf O O O O Hf O O O O O O Hf Hf Hf Hf O O Hf O O O Hf Hf O O O Hf O O O Hf Hf Hf O Hf O O O Hf Hf O O Hf O O O O O Hf B B O O Ca Ca B Ca O O Ca B O O O O O O", "tags": "010010110101110000001111100001100101110110010101000011100010001111111111211221122212122212112112111122211112121122222122212122222121121112112111111111111111111111", "positions_angstrom": [[6.141, 8.973, 7.546], [7.872, 3.183, 11.059], [9.391, 1.949, 9.306], [10.166, 5.298, 6.5], [0.97, 7.606, 9.97], [6.963, 2.756, 8.658], [8.308, 3.217, 9.519], [0.018, 10.224, 14.863], [1.742, 6.793, 5.728], [4.106, 8.75, 10.729], [8.683, 5.002, 7.106], [8.766, 0.1, 11.351], [2.911, 3.804, 19.035], [2.484, 8.424, 14.953], [5.403, 3.307, 6.701], [3.148, 7.397, 7.905], [1.824, 9.548, 8.229], [3.17, 6.574, 6.5], [3.683, 3.306, 8.678], [4.172, 9.455, 9.295], [5.101, 9.53, 11.768], [6.425, 8.988, 16.543], [6.743, 6.145, 10.823], [3.57, 3.42, 10.295], [4.445, 7.203, 10.434], [0.199, 6.823, 6.25], [8.494, 9.266, 6.822], [4.538, 7.1, 5.772], [6.724, 8.22, 5.251], [4.17, 2.064, 11.022], [2.262, 2.109, 15.881], [7.877, 6.436, 6.885], [0.592, 8.653, 8.816], [2.076, 3.672, 10.822], [10.077, 9.801, 9.299], [9.062, 0.428, 9.757], [1.439, 7.907, 11.482], [5.315, 8.894, 13.305], [7.638, 0.006, 9.06], [7.152, 6.837, 12.246], [3.934, 8.675, 14.146], [3.407, 5.007, 6.752], [8.854, 4.558, 8.679], [2.023, 6.594, 12.16], [5.357, 8.448, 6.189], [2.541, 2.444, 19.87], [4.016, 9.436, 6.531], [1.187, 4.523, 13.29], [8.147, 7.855, 6.04], [7.968, 3.675, 6.42], [6.979, 1.038, 6.713], [7.304, 10.127, 7.534], [1.472, 3.212, 12.293], [5.286, 5.847, 10.156], [6.468, 9.82, 13.906], [4.506, 4.257, 7.667], [0.11, 7.644, 7.652], [5.345, 5.358, 8.581], [5.82, 7.387, 12.972], [3.329, 9.028, 7.979], [9.567, 7.525, 5.272], [6.842, 2.643, 7.048], [4.896, 5.58, 17.893], [7.07, 6.572, 15.298], [2.654, 8.972, 11.389], [9.196, 9.293, 12.282], [4.529, 4.609, 10.86], [9.229, 9.905, 13.802], [7.914, 5.744, 13.175], [2.275, 5.762, 13.579], [0.164, 8.682, 12.11], [0.122, 2.441, 12.173], [9.824, 3.503, 23.792], [2.758, 9.106, 18.483], [7.973, 0.135, 17.96], [9.822, 10.193, 22.266], [4.573, 9.075, 21.979], [6.295, 5.139, 20.115], [4.619, 6.589, 19.641], [4.572, 6.353, 21.78], [4.573, 3.823, 21.97], [6.321, 3.504, 23.789], [-0.124, 6.023, 17.551], [8.072, 9.078, 21.973], [4.526, 1.356, 19.662], [6.323, 4.942, 22.26], [9.825, 6.309, 23.731], [9.82, 1.06, 23.743], [9.666, 9.594, 16.126], [1.072, 9.073, 21.974], [8.368, 8.138, 18.66], [0.774, 8.158, 18.612], [1.072, 7.601, 23.363], [2.82, 10.397, 20.13], [9.41, 4.459, 17.007], [8.074, 3.828, 21.977], [0.17, 1.286, 14.962], [2.813, 8.548, 16.49], [7.776, 5.305, 18.028], [6.335, 9.208, 18.598], [4.58, 1.102, 21.782], [8.073, 6.355, 21.777], [2.82, 8.749, 23.793], [6.361, 0.025, 20.152], [2.746, 7.406, 19.631], [1.088, 0.144, 18.096], [6.173, 4.048, 18.265], [1.073, 2.354, 23.368], [7.992, 6.435, 19.669], [4.572, 7.602, 23.366], [7.431, 1.538, 15.466], [4.251, 3.118, 18.412], [9.825, 4.94, 22.26], [2.823, 6.306, 23.735], [1.077, 6.35, 21.777], [9.821, 8.75, 23.79], [2.823, 10.187, 22.265], [9.844, 9.426, 18.228], [6.322, 6.31, 23.734], [6.323, 8.751, 23.792], [8.074, 1.108, 21.782], [0.892, 1.289, 19.71], [1.075, 3.821, 21.973], [7.895, 2.819, 17.468], [2.824, 3.5, 23.79], [2.824, 4.939, 22.26], [8.072, 7.605, 23.362], [4.574, 2.356, 23.364], [2.825, 1.058, 23.734], [8.077, 1.418, 19.566], [1.069, 1.101, 21.785], [6.332, 7.687, 19.979], [1.374, 9.491, 14.454], [6.323, 10.193, 22.267], [7.626, 10.096, 15.583], [9.751, 10.404, 20.066], [9.802, 2.437, 19.45], [8.073, 2.355, 23.369], [4.601, 0.094, 18.218], [9.813, 5.528, 20.126], [6.327, 1.061, 23.742], [1.747, 4.486, 18.207], [6.357, 2.466, 19.593], [1.017, 6.178, 19.195], [3.987, 2.092, 12.446], [0.96, 2.19, 15.782], [4.623, 8.138, 18.276], [8.126, 8.126, 11.991], [3.985, 3.109, 15.064], [9.097, 3.644, 13.095], [7.103, 2.525, 16.347], [6.407, 1.266, 11.603], [5.982, 3.287, 16.254], [2.757, 2.408, 12.958], [5.096, 7.07, 16.19], [7.841, 5.758, 14.65], [1.865, 6.953, 14.636], [0.139, 3.126, 16.342], [3.655, 5.157, 14.05], [3.148, 4.981, 20.143], [8.686, 4.77, 15.134], [5.045, 1.892, 13.217]]}, "run_times": ["melt and quench of 2 cells with the learned potential PET-MAD, 64 runs (162 atoms): 2,116 to 6,489 s each on 4 vCPUs (AMD EPYC, Intel Xeon).", "r²SCAN relaxation, 128 runs (162 atoms): 113 to 1,052 s each on 16 vCPUs (AMD EPYC, Intel Xeon).", "HSE06 single point, 4 runs (162 atoms): 430 to 796 s each on 16 vCPUs (AMD EPYC, Intel Xeon)."]}